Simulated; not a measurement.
{"formula": "Ni2GaGe2", "space_group": "Pmmn", "property": "electric field gradients and quadrupole couplings", "method": {"name": "r²SCAN", "program": "our DFT code", "known_error": "In our tests on 74 crystals, 83 quadrupole couplings of various elements lay typically 10% from the measured ones, and within 25% four times in five, though small ones can be far off."}, "notes": ["The gradients are for atoms at rest. Vzz is the tensor's principal value of largest size. A coupling is the size of eQVzz/h, for the isotope's tabulated quadrupole moment Q (Stone, IAEA, INDC(NDS)-0833, 2021). A site's number counts its element's sites in the structure's order."], "caution": "Some of these results are doubtful; see the notes after them.", "structure": {"origin_choice": 2, "cell": {"a": 4.045, "b": 4.116, "c": 8.364}, "sites": [["Ni", "2a", 0.25, 0.25, 0.0046], ["Ni", "2a", 0.25, 0.25, 0.338], ["Ga", "2b", 0.25, 0.75, 0.1754], ["Ge", "2b", 0.25, 0.75, 0.4961], ["Ge", "2b", 0.25, 0.75, 0.8304]], "relaxed_in": "r²SCAN", "starting_structure": "a calculated one from the Alexandria database"}, "values": {"sites": {"Ni1": {"Vzz_1e21_V_per_m2": 0.5, "asymmetry": 0.49, "isotope": "61Ni", "quadrupole_coupling_size_MHz": 1.96, "highest_NQR_line_MHz": 1.02}, "Ni2": {"Vzz_1e21_V_per_m2": -1.32, "asymmetry": 0.43, "isotope": "61Ni", "quadrupole_coupling_size_MHz": 5.16, "highest_NQR_line_MHz": 2.65}, "Ga": {"Vzz_1e21_V_per_m2": 4.7, "asymmetry": 0.52, "Vzz_axis": "along a", "isotope": "69Ga", "quadrupole_coupling_size_MHz": 19.4, "highest_NQR_line_MHz": 10.1}, "Ge1": {"Vzz_1e21_V_per_m2": -0.68, "asymmetry": 0.64, "isotope": "73Ge", "quadrupole_coupling_size_MHz": 3.22, "highest_NQR_line_MHz": 0.518}, "Ge2": {"Vzz_1e21_V_per_m2": -6.18, "asymmetry": 0.5, "isotope": "73Ge", "quadrupole_coupling_size_MHz": 29.3, "highest_NQR_line_MHz": 4.78}}}, "ground_state": {"method": "r²SCAN", "program": "our DFT code", "energy_above_hull_meV_per_atom": 100, "magnetic_order": "none"}, "notes_on_the_results": {"notes": ["By Löwdin's projections, Ga's p orbital along the axis of Vzz holds 0.70 electrons, and the two across it 0.80 each on average. These counts move charge from anions to cations, so they compare only between sites with like neighbours, and to about 0.03 electron. In our tests an imbalance of under 0.2 electron followed the gradient poorly.", "The gradient at Ni1 and Ni2 is less sure than the known error says. In our repeats of gradients over 0.3 × 10²¹ V/m² that passed our other checks, our DFT code's and VASP's sizes differed by over a quarter at 17 of 48 sites of Ni and 12 of 44 of Ir, against 4% of all others.", "At Ni1, Ni2, Ge1 and Ge2, a coarser mesh of k-points may change the gradient by up to a quarter, or by 0.04 × 10²¹ V/m² where it is small."]}, "run_times": {"this_property": ["Our DFT code, r²SCAN single point with electric field gradients, 2 runs (10 atoms): 23 s (1,280 k-points) and 37 s (2,744 k-points) on 16 vCPUs (Intel Xeon).", "Our DFT code, r²SCAN single point (10 atoms, 576 k-points): 80 s on 4 vCPUs (Intel Xeon).", "Together these used 21 vCPU-minutes."]}}